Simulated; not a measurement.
{"formula": "CaBi2TcO6", "space_group": "P2_1/c", "property": "electric field gradients and quadrupole couplings", "method": {"name": "r²SCAN", "program": "dft", "known_error": "In our tests on 74 crystals, none a known magnet or with a U, 83 quadrupole couplings lay typically 10% from the measured ones, but small ones can be far off, and in four salts with nearly degenerate d orbitals Fe's Mössbauer splittings were mostly 1.6 to 3 times too large."}, "notes": ["The gradients are for atoms at rest. Vzz is the tensor's principal value of largest size. A coupling is the size of eQVzz/h, for the isotope's tabulated quadrupole moment Q (Stone, IAEA, INDC(NDS)-0833, 2021, and for Bi arXiv:2503.19488). A site's number counts its element's sites in the structure's order. The gradients are calculated with harder PAW data than usual, which can change the gradients at elements other than Bi by about a tenth.", "Spin–orbit coupling is left out, which can move the gradients at and beside Bi. In our tests it moved some heavy elements' by next to nothing, and Bi's in Bi₂Se₃ by over half.", "The gradients are those of the magnetic state, whose order, uneven filling of the orbitals or slight distortion can give a site a gradient or an asymmetry that the structure's symmetry forbids. Where it makes a site's atoms differ, the largest is given. An NQR line leaves out the hyperfine field of that order, which would split it.", "The remaining notes are on the crystal's structure and ground state.", "With spin–orbit coupling a gap in r²SCAN is usually too narrow, so it needn't be nearer the real one than the gap without.", "r²SCAN can choose the wrong magnetic order, or give one to a crystal that really has none."], "caution": "Some of these results are doubtful; see the notes after them.", "values": {"sites": {"Ca": {"Vzz_1e21_V_per_m2": -1.88, "asymmetry": 0.72, "isotope": "43Ca", "quadrupole_coupling_size_MHz": 1.86, "highest_NQR_line_MHz": 0.376}, "Bi": {"Vzz_1e21_V_per_m2": 15.6, "asymmetry": 0.52, "Vzz_axis": "at 88° to its shortest bond (to O)", "isotope": "209Bi", "quadrupole_coupling_size_MHz": 159, "highest_NQR_line_MHz": 26.0}, "Tc": {"Vzz_1e21_V_per_m2": 2.46, "asymmetry": 0.64, "isotope": "99Tc", "quadrupole_coupling_size_MHz": 7.68, "highest_NQR_line_MHz": 1.24}, "O1": {"Vzz_1e21_V_per_m2": 3.52, "asymmetry": 0.77, "isotope": "17O", "quadrupole_coupling_size_MHz": 2.18, "highest_NQR_line_MHz": 0.598}, "O2": {"Vzz_1e21_V_per_m2": 4.69, "asymmetry": 0.17, "isotope": "17O", "quadrupole_coupling_size_MHz": 2.9, "highest_NQR_line_MHz": 0.865}, "O3": {"Vzz_1e21_V_per_m2": 5.31, "asymmetry": 0.86, "isotope": "17O", "quadrupole_coupling_size_MHz": 3.29, "highest_NQR_line_MHz": 0.89}}}, "structure": {"cell": {"a": 5.561, "b": 6.068, "c": 9.755, "beta": 123.87}, "sites": [["Ca", "2a", 0, 0, 0], ["Bi", "4e", 0.2299, 0.0412, 0.7418], ["Tc", "2d", 0.5, 0, 0.5], ["O", "4e", 0.1403, 0.1616, 0.4538], ["O", "4e", 0.2766, 0.7113, 0.4298], ["O", "4e", 0.4023, 0.0544, 0.2689]], "relaxed_in": "r²SCAN", "starting_structure": "a calculated one from the Alexandria database"}, "ground_state": {"method": "r²SCAN", "program": "dft", "energy_above_hull_meV_per_atom": 49, "magnetic_order": "antiferromagnetic"}, "notes_on_the_results": {"notes": ["By Löwdin's projections, Bi's p orbital along the axis of Vzz holds 0.53 electrons, and the two across it 0.56 each on average. These counts move charge from anions to cations, so they compare only between sites with like neighbours, and to about 0.03 electron. In our tests an imbalance of under 0.2 electron followed the gradient poorly.", "Where the asymmetry is near 1, Vzz's sign and axis say little.", "The remaining notes are on the crystal's structure and ground state.", "Without a U, the gap in r²SCAN of a compound with moments on an open d shell can be several times too narrow."]}, "run_times": {"this_property": ["r²SCAN single point with electric field gradients (20 atoms, 140 k-points, spin-polarised, 800 eV cutoff): 94 s on 16 vCPUs (Intel Xeon).", "r²SCAN single point (20 atoms, 140 k-points, spin-polarised): 63 s on 16 vCPUs (Intel Xeon).", "Together these used 42 vCPU-minutes."]}}